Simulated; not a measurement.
{"material": "amorphous SiO₂/largely crystalline HfO₂ with an oxide layer of Sn, at 10.9×10¹⁴ cations/cm²", "family": "thinner and thicker dipole layers between amorphous silica and largely crystalline hafnia", "design": {"dopant": "Sn", "codopant": null, "share": 50, "cations": 12}, "added_cations_1e14_per_cm2": {"Sn": 10.88}, "method": "Learned potentials made this structure. NEP89 quenched the two films, and PET-MAD relaxed them, and then, with every mass set to 25 u, melted the middle of the stack at 5000 K, held it at 3200 K for 4.5 ps, cooled it to 1400 K in 9 ps and then to 100 K, and relaxed it. r²SCAN at 500 eV (PAW, Γ point, dipole correction) then relaxed it for up to 12 steps, towards 0.12 eV/Å. Atoms tagged 0 stayed where the potentials put them, and those tagged 2 moved as one body. The undoped stacks' and crystalline oxides' values were calculated beforehand in the DFT code, with the same PAW files. A threshold shift is the vacuum step of a blank, which is the same stack with a layer of HfO₂, less this stack's. The blank's layer has as many cations as this one. What HSE06 adds to the blank is taken from a blank with eight. No cell was tested for whether bonds still join the silica to the hafnia.", "check_against_measurements": "At this dose the method failed its check. With La, Al and Y, mean shifts from the blank were 0.37 V off, where predicting no shift gives 0.29, though the three came out in the measured order. From the stack with no layer, which wasn't the check's zero, they were 0.20 V off. The measured values were interpolated or scaled from other doses, and the other elements and quantities are unchecked at this one. No measured shift was compared for Sn.", "limits": "There is no silicon channel, gate metal or fixed charge, and the layer was put at the interface by hand. The potentials have no explicit long-range electrostatics. PET-MAD's energies favour large dipoles more than r²SCAN's do, so it probably exaggerates differences between layers. The slab's free faces can set its gap. The melt's height is fixed by an assumed volume for each oxide, which the added thickness mostly repeats.", "note": "This is one small glass. Its step scatters from glass to glass by 0.6 to 1.2 V, depending on the layer, so only the mean of many is a prediction. A state's shares are as the DFT code divides it among the atoms, and another division would give other shares.", "zero_of_the_shifts": "The blank only adds HfO₂ to HfO₂, which should shift nothing, yet its vacuum step lies 0.41 ± 0.05 V from that of the stack with no layer, for an unknown cause. So the zero of these shifts is unsure by about that much, and those from the blank were mostly more negative than the measured ones.", "threshold_shift_of_all_cells_V": {"mean": 0.073, "standard_error": 0.07, "cells": 122, "mean_from_the_stack_with_no_layer": 0.473}, "left_out_of_the_mean_because": "the gap was under 0.2 eV", "r2SCAN": {"vacuum_step_hafnia_less_silica_eV": -2.172, "slab_gap_eV": 0.011, "highest_filled_state_shares": {"O": 0.95, "Si": 0.03, "Hf": 0.0, "Sn": 0.02}, "lowest_empty_state_shares": {"O": 0.64, "Si": 0.02, "Hf": 0.01, "Sn": 0.34}, "threshold_shift_V": 0.608, "largest_force_left_eV_per_angstrom": 0.114, "dopants": {"Sn": {"effective_coordination_number": 4.82, "oxygen_bond_angstrom": 2.023, "share_of_its_oxygens_on_Si": 0.5, "share_of_its_oxygens_on_Hf": 0.5}}, "Si_O_Si_bridges": 36, "oxygens_on_one_Si": 24, "O_O_bonds": 0}, "structure_from_the_learned_potentials": {"cell_angstrom": [10.5, 10.5, 31.0], "elements": "O O O O O O Si O O O O O Si Si O O Si O O Si O O Si Si O O O Si O Si Si O O O O O Si O O O Si O O Si Si Si O Si Si Si Si Si O O Si Si O O O O O Si O O Si O O O O O O O Hf O Hf Hf O Hf Hf Hf O Hf O O O O O O O Hf Hf O Hf Hf O O O O Hf O O O Hf O O O O Hf O O O O O Hf O O O Hf Hf Hf O Hf O O O Hf Hf O O O O O O O O O O Hf Hf O O O Hf O Sn O O O O Sn O O Sn O O Sn O Sn O O Sn Sn O O Sn O O O Sn O Sn O Sn Sn O O O O O O", "tags": "110111010000111101000011111101010110011010100010111110011111100110000001211121212222122121212111212211212112111221112111122221221122122221211122111111111111111111111111111111111111", "positions_angstrom": [[6.846, 2.841, 11.706], [3.277, 1.854, 19.803], [5.738, 10.232, 6.414], [1.938, 8.941, 11.502], [2.65, 5.416, 12.981], [4.932, 2.438, 9.831], [6.43, 6.566, 7.642], [0.513, 6.771, 12.087], [1.25, 0.537, 7.527], [0.655, 1.933, 5.406], [3.642, 8.702, 6.852], [6.142, 5.999, 9.164], [4.234, 5.664, 12.813], [5.21, 6.982, 10.103], [10.049, 1.365, 9.216], [6.038, 8.278, 10.598], [0.728, 7.141, 8.043], [3.778, 2.912, 7.494], [9.621, 7.134, 5.496], [8.644, 1.46, 8.381], [10.139, 5.967, 7.8], [3.02, 0.403, 5.734], [3.235, 3.623, 15.85], [8.17, 2.447, 15.334], [0.665, 2.242, 13.625], [9.123, 1.234, 15.629], [9.713, 8.823, 11.174], [2.868, 9.396, 12.745], [0.461, 9.756, 5.301], [5.901, 9.553, 11.615], [0.999, 1.764, 8.563], [10.033, 5.35, 14.051], [2.16, 6.698, 7.39], [0.904, 7.422, 9.62], [0.175, 9.718, 13.813], [4.944, 6.432, 6.927], [1.363, 0.512, 5.91], [7.574, 2.27, 9.319], [3.05, 2.548, 14.668], [7.773, 0.113, 8.155], [3.798, 1.954, 8.77], [8.379, 9.39, 5.984], [5.72, 2.291, 17.913], [7.14, 9.61, 7.041], [4.124, 10.233, 6.791], [3.674, 7.267, 7.562], [7.002, 9.528, 12.77], [10.28, 2.947, 6.391], [0.628, 8.079, 11.067], [1.915, 1.466, 14.248], [7.138, 8.436, 17.56], [6.392, 1.986, 10.413], [9.997, 3.544, 11.681], [0.056, 8.493, 7.447], [9.87, 8.713, 5.994], [3.156, 1.492, 18.19], [8.666, 3.1, 13.876], [4.405, 9.393, 12.271], [4.611, 6.186, 11.345], [8.642, 7.882, 14.051], [0.501, 7.211, 15.561], [9.252, 5.818, 6.444], [8.962, 2.128, 6.929], [2.296, 1.926, 9.514], [9.786, 2.384, 12.767], [9.746, 4.379, 5.8], [3.961, 7.389, 9.158], [6.796, 8.162, 7.705], [7.65, 5.815, 6.849], [4.055, 0.388, 8.285], [0.745, 3.134, 7.707], [4.648, 4.382, 15.811], [5.202, 6.626, 24.169], [10.307, 6.972, 20.052], [3.539, 3.02, 21.495], [3.733, 8.632, 18.194], [5.201, 2.742, 25.642], [6.819, 8.158, 21.6], [3.452, 4.038, 25.272], [10.495, 3.073, 21.631], [1.702, 2.743, 25.645], [6.953, 9.289, 25.27], [10.452, 0.26, 23.884], [6.952, 2.789, 23.688], [0.034, 1.603, 20.244], [5.204, 7.994, 25.64], [5.202, 10.435, 25.694], [6.988, 6.608, 20.262], [3.45, 2.788, 23.687], [8.729, 6.419, 15.192], [3.452, 9.289, 25.27], [8.779, 6.871, 22.105], [6.95, 4.038, 25.272], [10.494, 7.867, 18.113], [3.379, 4.564, 20.021], [5.43, 4.118, 21.309], [3.452, 0.261, 23.88], [1.849, 1.644, 22.022], [8.7, 6.625, 24.17], [10.455, 8.039, 23.684], [9.512, 6.066, 17.217], [8.674, 4.127, 21.951], [10.452, 9.286, 25.271], [3.144, 9.592, 19.964], [3.453, 5.511, 23.883], [6.978, 9.845, 16.751], [1.611, 9.435, 21.931], [1.701, 6.625, 24.168], [5.08, 6.809, 22.0], [1.661, 0.774, 18.297], [3.096, 2.807, 17.266], [8.702, 7.994, 25.641], [8.701, 10.435, 25.699], [8.724, 5.511, 20.54], [1.914, 8.608, 17.401], [0.084, 9.514, 19.805], [10.453, 2.786, 23.69], [6.906, 2.694, 21.507], [10.435, 8.288, 21.584], [1.685, 5.601, 20.331], [8.551, 9.307, 21.421], [5.203, 1.375, 24.169], [3.453, 8.038, 23.685], [1.702, 5.184, 25.695], [5.201, 5.185, 25.697], [5.105, 5.709, 20.084], [1.702, 1.375, 24.172], [8.703, 2.744, 25.645], [1.745, 4.134, 21.84], [7.64, 3.864, 19.711], [8.698, 5.184, 25.698], [6.95, 5.511, 23.882], [6.893, 0.981, 20.174], [6.955, 8.039, 23.684], [1.701, 7.993, 25.639], [6.954, 0.263, 23.882], [1.703, 10.434, 25.697], [3.511, 8.39, 21.578], [10.451, 4.039, 25.274], [0.223, 2.944, 17.521], [5.71, 5.352, 18.155], [5.275, 9.32, 21.646], [8.704, 1.376, 24.173], [10.45, 5.511, 23.884], [5.399, 6.232, 15.699], [4.354, 7.481, 16.769], [8.656, 0.898, 18.338], [1.51, 0.693, 15.668], [5.954, 8.789, 18.726], [6.878, 3.817, 17.882], [10.47, 4.467, 20.087], [2.482, 8.369, 14.036], [1.107, 9.171, 15.442], [8.5, 8.224, 18.39], [1.715, 6.904, 21.919], [8.964, 9.568, 12.878], [7.063, 7.191, 16.476], [10.358, 1.026, 17.176], [7.044, 5.284, 14.641], [4.794, 4.171, 12.97], [0.547, 4.772, 17.135], [8.889, 0.402, 20.247], [8.243, 3.628, 16.494], [8.698, 1.589, 22.009], [6.328, 0.478, 18.243], [1.42, 6.084, 18.331], [3.625, 7.167, 19.814], [2.621, 0.406, 13.273], [6.517, 3.564, 13.488], [5.157, 1.778, 22.097], [1.661, 0.356, 20.398], [6.603, 2.23, 14.964], [1.315, 6.38, 13.932], [9.264, 5.421, 11.912], [9.131, 1.007, 12.327], [4.194, 0.242, 17.813], [10.18, 9.52, 16.866], [1.99, 4.73, 15.744], [4.782, 6.72, 13.905], [6.135, 0.418, 10.768]]}, "structure_after_r2SCAN": {"cell_angstrom": [10.5, 10.5, 31.0], "elements": "O O O O O O Si O O O O O Si Si O O Si O O Si O O Si Si O O O Si O Si Si O O O O O Si O O O Si O O Si Si Si O Si Si Si Si Si O O Si Si O O O O O Si O O Si O O O O O O O Hf O Hf Hf O Hf Hf Hf O Hf O O O O O O O Hf Hf O Hf Hf O O O O Hf O O O Hf O O O O Hf O O O O O Hf O O O Hf Hf Hf O Hf O O O Hf Hf O O O O O O O O O O Hf Hf O O O Hf O Sn O O O O Sn O O Sn O O Sn O Sn O O Sn Sn O O Sn O O O Sn O Sn O Sn Sn O O O O O O", "tags": "110111010000111101000011111101010110011010100010111110011111100110000001211121212222122121212111212211212112111221112111122221221122122221211122111111111111111111111111111111111111", "positions_angstrom": [[6.969, 2.712, 11.75], [3.387, 1.619, 19.783], [5.738, 10.232, 6.414], [2.025, 8.745, 11.535], [2.688, 5.195, 12.94], [4.948, 2.323, 9.946], [6.43, 6.566, 7.642], [0.606, 6.607, 12.101], [1.25, 0.537, 7.527], [0.655, 1.933, 5.406], [3.642, 8.702, 6.852], [6.142, 5.999, 9.164], [4.279, 5.472, 12.768], [5.191, 6.936, 10.108], [10.049, 1.372, 9.218], [6.062, 8.187, 10.643], [0.728, 7.141, 8.043], [3.86, 2.962, 7.637], [9.621, 7.134, 5.496], [8.644, 1.46, 8.381], [10.139, 5.967, 7.8], [3.02, 0.403, 5.734], [3.341, 3.414, 15.846], [8.261, 2.254, 15.309], [0.726, 2.093, 13.645], [9.224, 1.049, 15.608], [9.781, 8.672, 11.199], [2.943, 9.236, 12.771], [0.461, 9.756, 5.301], [5.964, 9.451, 11.66], [0.999, 1.764, 8.563], [10.195, 5.129, 14.058], [2.16, 6.698, 7.39], [0.93, 7.335, 9.624], [0.196, 9.472, 13.888], [4.944, 6.432, 6.927], [1.363, 0.512, 5.91], [7.565, 2.246, 9.331], [3.129, 2.366, 14.646], [7.773, 0.113, 8.155], [3.818, 1.912, 8.856], [8.379, 9.39, 5.984], [5.836, 2.062, 17.808], [7.14, 9.61, 7.041], [4.124, 10.233, 6.791], [3.674, 7.267, 7.562], [7.068, 9.392, 12.822], [10.28, 2.947, 6.391], [0.694, 7.942, 11.082], [1.976, 1.303, 14.252], [7.234, 8.246, 17.491], [6.444, 1.889, 10.461], [10.097, 3.361, 11.668], [0.056, 8.493, 7.447], [9.87, 8.713, 5.994], [3.237, 1.27, 18.178], [8.753, 2.938, 13.862], [4.484, 9.296, 12.341], [4.586, 6.102, 11.328], [8.786, 7.562, 13.884], [0.578, 7.037, 15.536], [9.252, 5.818, 6.444], [8.962, 2.128, 6.929], [2.296, 1.916, 9.521], [9.846, 2.203, 12.797], [9.746, 4.379, 5.8], [3.961, 7.389, 9.158], [6.796, 8.162, 7.705], [7.65, 5.815, 6.849], [4.055, 0.388, 8.285], [0.745, 3.134, 7.707], [4.781, 4.122, 15.741], [5.288, 6.319, 24.158], [10.363, 6.698, 20.046], [3.635, 2.749, 21.495], [3.847, 8.382, 18.198], [5.287, 2.435, 25.631], [6.92, 7.86, 21.608], [3.537, 3.731, 25.261], [10.574, 2.786, 21.623], [1.788, 2.436, 25.633], [7.039, 8.982, 25.258], [10.538, -0.048, 23.872], [7.037, 2.481, 23.676], [0.112, 1.313, 20.241], [5.29, 7.687, 25.629], [5.287, 10.127, 25.683], [7.086, 6.346, 20.229], [3.536, 2.48, 23.676], [8.809, 6.191, 15.203], [3.538, 8.982, 25.258], [8.858, 6.585, 22.096], [7.035, 3.731, 25.261], [10.583, 7.699, 18.17], [3.468, 4.323, 20.034], [5.525, 3.841, 21.28], [3.538, -0.047, 23.869], [1.943, 1.359, 21.999], [8.786, 6.317, 24.159], [10.541, 7.732, 23.672], [9.609, 5.837, 17.169], [8.758, 3.833, 21.935], [10.538, 8.979, 25.26], [3.244, 9.344, 19.958], [3.539, 5.204, 23.872], [7.091, 9.663, 16.698], [1.69, 9.154, 21.906], [1.787, 6.317, 24.156], [5.171, 6.516, 21.973], [1.739, 0.568, 18.284], [3.198, 2.595, 17.253], [8.788, 7.686, 25.63], [8.787, 10.128, 25.688], [8.807, 5.225, 20.536], [2.015, 8.407, 17.389], [0.185, 9.222, 19.765], [10.538, 2.479, 23.679], [6.973, 2.412, 21.505], [10.525, 8.001, 21.589], [1.757, 5.312, 20.348], [8.639, 9.017, 21.367], [5.289, 1.068, 24.158], [3.539, 7.73, 23.674], [1.787, 4.877, 25.684], [5.287, 4.877, 25.685], [5.201, 5.449, 20.064], [1.787, 1.067, 24.16], [8.789, 2.437, 25.634], [1.815, 3.849, 21.832], [7.709, 3.612, 19.683], [8.784, 4.877, 25.687], [7.036, 5.203, 23.871], [6.954, 0.709, 20.133], [7.041, 7.732, 23.673], [1.787, 7.686, 25.628], [7.04, -0.045, 23.871], [1.788, 10.127, 25.686], [3.614, 8.119, 21.574], [10.536, 3.731, 25.263], [0.329, 2.755, 17.439], [5.8, 5.146, 18.082], [5.378, 9.026, 21.627], [8.79, 1.069, 24.162], [10.535, 5.204, 23.873], [5.471, 6.0, 15.716], [4.39, 7.24, 16.724], [8.746, 0.694, 18.335], [1.592, 0.509, 15.652], [6.028, 8.557, 18.628], [6.966, 3.598, 17.859], [10.55, 4.183, 20.066], [2.565, 8.208, 14.056], [1.222, 8.987, 15.506], [8.583, 7.995, 18.325], [1.798, 6.624, 21.901], [9.021, 9.389, 12.893], [7.154, 7.018, 16.38], [10.431, 0.838, 17.184], [7.133, 5.098, 14.584], [4.853, 3.981, 12.852], [0.672, 4.584, 17.149], [8.952, 0.138, 20.23], [8.312, 3.453, 16.444], [8.771, 1.291, 21.983], [6.402, 0.254, 18.205], [1.528, 5.876, 18.348], [3.769, 6.934, 19.784], [2.607, 0.242, 13.233], [6.532, 3.387, 13.524], [5.239, 1.498, 22.077], [1.754, 0.088, 20.385], [6.701, 2.0, 14.92], [1.493, 6.215, 13.997], [9.538, 5.23, 12.086], [9.238, 0.818, 12.329], [4.28, 0.024, 17.792], [10.267, 9.33, 16.875], [2.131, 4.571, 15.754], [4.795, 6.47, 13.927], [6.21, 0.316, 10.819]]}, "run_times": ["melt and quench of 2 cells with the learned potential PET-MAD, 64 runs (180 atoms): 2,368 to 6,278 s each on 4 vCPUs (AMD EPYC, Intel Xeon).", "r²SCAN relaxation, 126 runs (180 atoms): 95 to 953 s each on 16 vCPUs (AMD EPYC, Intel Xeon).", "HSE06 single point, 4 runs (180 atoms): 495 to 912 s each on 16 vCPUs (AMD EPYC, Intel Xeon)."]}